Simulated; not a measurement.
{"formula": "GaVO4", "space_group": "C2/m", "property": "point defect", "of": {"defect": "Mg on Ga's site"}, "method": {"name": "HSE06 supercell at one k-point, with the atoms held where r²SCAN left them after a search in PBEsol, and corrected for its size", "program": "VASP 6.6.1, with our DFT code for the band gap and the permittivities, and pydefect 0.10.1 for the correction"}, "notes": ["Charges from +1 to −1 were calculated, in a supercell of 96 atoms whose images lie 9.8 Å apart. There, at one mean-value k-point, away from Γ, VASP relaxed nine defect structures with PBEsol, and then, with r²SCAN, the best at each charge that the defect held. A relaxation stops, often at its first step in the second functional, once it is predicted to gain under 4 meV more in the first or 8 meV in the second, and that gain is counted. One that runs out of steps may have up to 50 meV left. The size correction (after Kumagai and Oba) uses a static permittivity of 16 to 75 by axis.", "This Mg has no valence electron left to give once the defect's charge is −1, so at +1 the further holes are on the host's atoms. Only the nearest neighbours are listed, so longer bonds may be left out.", "In such a compound of V, HSE06's gap may be too wide as well as too narrow, and the levels' depths err with it.", "The remaining notes are on the crystal's structure and ground state.", "In our tests on thirteen oxides of pentavalent V, the gap in r²SCAN was from 13% narrower than the measured one to 30% wider, and more often wider."], "caution": "Some of these results are doubtful; see the notes after them.", "values": {"host_band_gap_eV": 3.71, "stable_charges": [1, -1], "further_charges_may_be_stable": true, "transition_levels": [{"charges": "+1/-1", "above_valence_band_eV": 0.82, "below_conduction_band_eV": 2.89}]}, "structure": {"cell": {"a": 12.028, "b": 3.615, "c": 6.548, "beta": 107.58}, "sites": [["Ga", "4i", 0.1991, 0, 0.3076], ["V", "4i", 0.0996, 0, 0.7348], ["O", "4i", 0.0488, 0, 0.3491], ["O", "4i", 0.1366, 0, 0.9978], ["O", "4i", 0.2557, 0, 0.6515], ["O", "4i", 0.3712, 0, 0.3046]], "relaxed_in": "r²SCAN", "starting_structure": "a calculated one from the Alexandria database"}, "ground_state": {"method": "r²SCAN", "program": "our DFT code", "energy_above_hull_meV_per_atom": 24, "magnetic_order": "none"}, "notes_on_the_results": {"notes": ["VASP then ran HSE06 on three of the defect's structures and on the perfect cell, with the atoms held. Those are the states that were stable in r²SCAN or might become so, and the hybrid hasn't tested any other charge. The valence-band top is the perfect cell's highest level, moved by r²SCAN's step from its k-point to the true top, and the gap of 3.7 eV is HSE06's by our DFT code.", "As the Fermi level rises through the gap, the defect's charge goes from +1 to −1. (+1/−1) lies 0.82 eV above the valence-band top and 2.89 eV below the conduction-band bottom. It takes more than one electron at once, but there the charge 0 lies 0.07 eV higher, so near that a negative U isn't shown.", "Counting from the valence-band top, the study from r²SCAN's energies, in the same gap, has (+1/−1) at 0.62 eV.", "At a charge of −1, it has 6 O at 1.94 to 2.22 Å, where Ga had 6 O at 1.88 to 2.15 Å. At a charge of +1, it has 6 O at 1.88 to 2.31 Å, where Ga had 6 O at 1.88 to 2.15 Å, and lies 0.3 Å off the site, and two O have formed a bond of 1.52 Å.", "At a charge of +1, HSE06 leaves a force of 1.2 eV/Å, net of any in the perfect cell, on an atom, so that state might gain up to some tenths of an eV by relaxing.", "The remaining notes are on the crystal's structure and ground state.", "The crystal lies 24 meV per atom above another structure of this formula, one built by analogy with a form of InVO₄, in space group Cmcm."], "on_the_method": {"known_error": "Only two deep acceptors' levels were checked, which were 0.06 and 0.13 eV deeper than measured."}}, "run_times": {"this_property": ["Our DFT code, r²SCAN single point (12 atoms, 80 k-points): 9 s on 4 vCPUs (Intel Xeon).", "Our DFT code, HSE06 single point with band energies (12 atoms, 80 k-points, bands at 7 k-points): 1.8 min on 16 vCPUs (Intel Xeon).", "Our DFT code, r²SCAN single point with band energies (12 atoms, 196 k-points, bands at 4 k-points): 8 s on 4 vCPUs (Intel Xeon).", "Our DFT code, r²SCAN DFPT Γ-point phonons, permittivity and Born charges with their ground state (12 atoms, 108 k-points, further k-points of its own for the field's response): 27 s on 16 vCPUs (AMD EPYC).", "pydefect, finite-size charge corrections, 19 runs: 2 to 8 s each on 4 vCPUs, summing to 72 s.", "Its runs, timed or not, include those on the perfect crystal, and the semilocal search for the defect's structures."]}}